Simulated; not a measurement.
{"formula": "Y2ZnAl2", "space_group": "C2/m", "property": "orbital make-up of the electronic states", "method": {"name": "r²SCAN, with Löwdin's projections of the states", "program": "our DFT code", "known_error": "In our tests on 61 crystals, our DFT code and VASP agreed within 0.05 eV on a centre and 1 point on a share nine times in ten, but another choice of orbitals often changes a share by 10 to 60% of itself, and typically moves a centre by 0.1 eV, or by 0.3 for an early metal's d and 0.7 for a metal's p."}, "notes": ["Our DFT code projects the states on free atoms' orbitals, made orthogonal by Löwdin's method, and our own script averages over energy, so counts and shares are approximate.", "A shell's centre is the mean energy of the middle 80% of its filled states, over all its element's atoms, and its marks are the means around their 10% and 90% points. Its count includes its share of the bonds, so a formally empty shell has one too.", "In our tests against measurement (in arXiv:1505.05245 and arXiv:2007.11150), r²SCAN put the d states of Zn and Cd 1.6 to 3.2 eV too high.", "Energies are from the Fermi level, and states are counted down to −17 eV. A shell may have gaps between its marks, so its centre is a mean and needn't be a level. Weight in a distant band can pull a mark far out, and the centre too.", "Densities of states are of both spins, and are converged to about 5%, except beside narrow peaks and in dips. Those at the Fermi level are averaged over about 0.1 eV, so beside a steep edge they take in its tail.", "The rest of the states lies in shells that aren't named, such as most elements' outer s, or in no orbital, as between the atoms. Most metals' empty p shells aren't projected on, so their neighbours' counts and shares take in part of that weight.", "The d shell of Y is wide enough to take in part of the neighbours' states, so its weight in the filled states and at the Fermi level can be too high.", "The remaining notes are on the crystal's structure and ground state.", "r²SCAN can give a metal moments that are too large, or that the real one lacks, and can choose the wrong order."], "caution": "The crystal's structure or ground state is in some doubt; see the notes after the results.", "values": {"filled_shells": {"Y 4d": {"electrons_per_atom": 2.1, "centre_eV": -1.61, "lower_mark_eV": -5.1, "upper_mark_eV": -0.2}, "Zn 3d": {"electrons_per_atom": 9.9, "centre_eV": -7.34, "lower_mark_eV": -7.5, "upper_mark_eV": -7.2}, "Al 3p": {"electrons_per_atom": 2.6, "centre_eV": -2.01, "lower_mark_eV": -5.4, "upper_mark_eV": -0.5}}, "states_at_the_fermi_level_per_eV_per_atom": 0.43, "mean_states_per_eV_per_atom_in_ranges_from_the_fermi_level": {"−1.5 to 0 eV": 0.74, "−0.3 to 0 eV": 0.59, "0 to 0.3 eV": 0.36, "0 to 1.5 eV": 0.51}, "shares_at_the_fermi_level_percent": {"Y 4d": 66, "Al 3p": 23, "Zn 3d": 1, "the rest": 10}, "states_at_the_fermi_level_per_eV_per_atom_of_its_element": {"Y 4d": 0.7, "Zn 3d": 0.012, "Al 3p": 0.25}}, "structure": {"cell": {"a": 10.749, "b": 4.436, "c": 10.557, "beta": 117.63}, "sites": [["Y", "4i", 0.0127, 0, 0.3302], ["Y", "4i", 0.1842, 0, 0.0974], ["Zn", "4i", 0.2738, 0, 0.653], ["Al", "4i", 0.3579, 0, 0.4366], ["Al", "4i", 0.4864, 0, 0.119]], "relaxed_in": "r²SCAN", "starting_structure": "a calculated one from the Alexandria database"}, "ground_state": {"method": "r²SCAN", "program": "our DFT code", "energy_above_hull_meV_per_atom": 0, "magnetic_order": "ferromagnetic", "kind_of_order_is_decided_in_this_method": false}, "notes_on_the_results": {"notes": ["Within 1.5 eV of the Fermi level the density of states, per eV and atom and averaged over about 0.1 eV, is highest (0.89) at −0.90 eV. It stays above half of that from −1.93 to −0.03 eV, which reaches beyond those 1.5 eV. Within 1.5 eV of the Fermi level it is lowest (0.35) at +0.15 eV.", "The remaining notes are on the crystal's structure and ground state.", "The magnetic order is undecided, since the lowest states are too close to rank with confidence."]}, "run_times": {"this_property": ["Our DFT code, r²SCAN single point with density of states (10 atoms, 9×9×9 k-mesh, 17×17×17 k-mesh for the density of states, spin-polarised): 4.0 min on 16 vCPUs (AMD EPYC)."]}}